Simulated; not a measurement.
{"series": "Responses to fields and strains: HfO2 with 2 Lu on cation sites and 1 anion vacancy, in a cell of 32 formula units, as a (001) film", "what_changes": "the strain", "about": "These values are gathered from the members' own records, and the series may have further members that aren't given here. A pair of members is compared in the methods that have both. The methods disagree on it if two put it in opposite orders, each by more than any stated margin, and it's otherwise too close to tell if one is within that margin. Signs are counted likewise. A percentage is null where the mean size is within the margin. Agreement between methods doesn't show that they're right.", "quantities": [{"quantity": "the polar phase's static permittivity normal to the film", "methods_and_checks": ["DFT, for one domain at 0 K, from structures that the learned potential PET-MAD proposed. Each functional has its own relaxations. Against measurements, the static permittivity of stress-free cells in r²SCAN+rVV10 had errors of −31 to +145% (8 values) in HfO2 and its alloys and −11 to +27% (6 values) in ZrO2 and its alloys."], "members": [{"member": "-2%", "r²SCAN+rVV10": 21.0, "r²SCAN": 21.4, "PBEsol": 21.8, "LDA": 20.9}, {"member": "0%", "r²SCAN+rVV10": 21.6, "r²SCAN": 22.2, "PBEsol": 22.5, "LDA": 21.2}, {"member": "2%", "r²SCAN+rVV10": 23.4, "r²SCAN": 24.8, "PBEsol": 24.5, "LDA": 22.6}], "agreement": {"margin": 0.2, "all methods": {"on_each_member's_sign": {"agree": 3, "disagree": 0}, "on_each_pair's_order": {"agree": 3, "disagree": 0}}, "r²SCAN against r²SCAN+rVV10": {"on_each_member's_sign": {"agree": 3, "disagree": 0}, "on_each_pair's_order": {"agree": 3, "disagree": 0}, "mean_difference": 0.8, "mean_absolute_difference_as_percent_of_the_mean_size": 3.6, "mean_absolute_difference_in_changes_between_members_as_percent_of_their_mean_size": 41.7}, "PBEsol against r²SCAN+rVV10": {"on_each_member's_sign": {"agree": 3, "disagree": 0}, "on_each_pair's_order": {"agree": 3, "disagree": 0}, "mean_difference": 0.933, "mean_absolute_difference_as_percent_of_the_mean_size": 4.2, "mean_absolute_difference_in_changes_between_members_as_percent_of_their_mean_size": 12.5}, "LDA against r²SCAN+rVV10": {"on_each_member's_sign": {"agree": 3, "disagree": 0}, "on_each_pair's_order": {"agree": 3, "disagree": 0}, "mean_difference": -0.433, "mean_absolute_difference_as_percent_of_the_mean_size": 2.0, "mean_absolute_difference_in_changes_between_members_as_percent_of_their_mean_size": 29.2}}}, {"quantity": "the polar phase's e33, in C/m²", "methods_and_checks": ["DFT, for one domain at 0 K, from structures that the learned potential PET-MAD proposed. Each functional has its own relaxations. Signs are for an axis along the polarisation, as counted from the fluorite structure. This quantity wasn't checked against measurements in HfO2 or ZrO2."], "members": [{"member": "-2%", "r²SCAN+rVV10": -0.76, "r²SCAN": -0.59, "PBEsol": -0.68, "LDA": -0.85}, {"member": "0%", "r²SCAN+rVV10": -1.27, "r²SCAN": -1.15, "PBEsol": -1.21, "LDA": -1.34}, {"member": "2%", "r²SCAN+rVV10": -1.89, "r²SCAN": -1.92, "PBEsol": -1.83, "LDA": -1.86}], "agreement": {"margin": 0.015, "all methods": {"on_each_member's_sign": {"agree": 3, "disagree": 0}, "on_each_pair's_order": {"agree": 3, "disagree": 0}}, "r²SCAN against r²SCAN+rVV10": {"on_each_member's_sign": {"agree": 3, "disagree": 0}, "on_each_pair's_order": {"agree": 3, "disagree": 0}, "mean_difference": 0.0867, "mean_absolute_difference_as_percent_of_the_mean_size": 8.2, "mean_absolute_difference_in_changes_between_members_as_percent_of_their_mean_size": 17.7}, "PBEsol against r²SCAN+rVV10": {"on_each_member's_sign": {"agree": 3, "disagree": 0}, "on_each_pair's_order": {"agree": 3, "disagree": 0}, "mean_difference": 0.0667, "mean_absolute_difference_as_percent_of_the_mean_size": 5.1, "mean_absolute_difference_in_changes_between_members_as_percent_of_their_mean_size": 1.8}, "LDA against r²SCAN+rVV10": {"on_each_member's_sign": {"agree": 3, "disagree": 0}, "on_each_pair's_order": {"agree": 3, "disagree": 0}, "mean_difference": -0.0433, "mean_absolute_difference_as_percent_of_the_mean_size": 4.8, "mean_absolute_difference_in_changes_between_members_as_percent_of_their_mean_size": 10.6}}}, {"quantity": "the polar phase's d33 with its plane clamped, in pm/V", "methods_and_checks": ["DFT, for one domain at 0 K, from structures that the learned potential PET-MAD proposed. Each functional has its own relaxations. Signs are for an axis along the polarisation, as counted from the fluorite structure. This quantity wasn't checked against measurements in HfO2 or ZrO2."], "members": [{"member": "-2%", "r²SCAN+rVV10": -1.76, "r²SCAN": -1.36, "PBEsol": -1.65, "LDA": -1.97}, {"member": "0%", "r²SCAN+rVV10": -3.2, "r²SCAN": -2.88, "PBEsol": -3.17, "LDA": -3.38}, {"member": "2%", "r²SCAN+rVV10": -5.24, "r²SCAN": -5.37, "PBEsol": -5.32, "LDA": -5.2}], "agreement": {"margin": 0.05, "all methods": {"on_each_member's_sign": {"agree": 3, "disagree": 0}, "on_each_pair's_order": {"agree": 3, "disagree": 0}}, "r²SCAN against r²SCAN+rVV10": {"on_each_member's_sign": {"agree": 3, "disagree": 0}, "on_each_pair's_order": {"agree": 3, "disagree": 0}, "mean_difference": 0.197, "mean_absolute_difference_as_percent_of_the_mean_size": 8.3, "mean_absolute_difference_in_changes_between_members_as_percent_of_their_mean_size": 15.2}, "PBEsol against r²SCAN+rVV10": {"on_each_member's_sign": {"agree": 3, "disagree": 0}, "on_each_pair's_order": {"agree": 3, "disagree": 0}, "mean_difference": 0.02, "mean_absolute_difference_as_percent_of_the_mean_size": 2.2, "mean_absolute_difference_in_changes_between_members_as_percent_of_their_mean_size": 5.5}, "LDA against r²SCAN+rVV10": {"on_each_member's_sign": {"agree": 3, "disagree": 0}, "on_each_pair's_order": {"agree": 3, "disagree": 0}, "mean_difference": -0.117, "mean_absolute_difference_as_percent_of_the_mean_size": 4.2, "mean_absolute_difference_in_changes_between_members_as_percent_of_their_mean_size": 7.2}}}, {"quantity": "the tetragonal phase's static permittivity normal to the film, with its fourfold axis in the film's plane", "methods_and_checks": ["DFT, for one domain at 0 K, from structures that the learned potential PET-MAD proposed. Each functional has its own relaxations. Against measurements, the static permittivity of stress-free cells in r²SCAN+rVV10 had errors of −31 to +145% (8 values) in HfO2 and its alloys and −11 to +27% (6 values) in ZrO2 and its alloys."], "members": [{"member": "-2%", "r²SCAN+rVV10": 50.3, "r²SCAN": 61.2, "PBEsol": 53.9, "LDA": 43.9}, {"member": "2%", "note": "In every method the tetragonal cell has distorted with the cell's own period, and only 4 to 8% of the Hf and Zr that could have eight bonds keep them. That can halve its permittivity.", "r²SCAN+rVV10": 26.9, "r²SCAN": 27.4, "PBEsol": 28.1, "LDA": 26.5}], "agreement": {"margin": 0.4, "all methods": {"on_each_member's_sign": {"agree": 2, "disagree": 0}, "on_each_pair's_order": {"agree": 1, "disagree": 0}}, "r²SCAN against r²SCAN+rVV10": {"on_each_member's_sign": {"agree": 2, "disagree": 0}, "on_each_pair's_order": {"agree": 1, "disagree": 0}, "mean_difference": 5.7, "mean_absolute_difference_as_percent_of_the_mean_size": 14.8, "mean_absolute_difference_in_changes_between_members_as_percent_of_their_mean_size": 44.4}, "PBEsol against r²SCAN+rVV10": {"on_each_member's_sign": {"agree": 2, "disagree": 0}, "on_each_pair's_order": {"agree": 1, "disagree": 0}, "mean_difference": 2.4, "mean_absolute_difference_as_percent_of_the_mean_size": 6.2, "mean_absolute_difference_in_changes_between_members_as_percent_of_their_mean_size": 10.3}, "LDA against r²SCAN+rVV10": {"on_each_member's_sign": {"agree": 2, "disagree": 0}, "on_each_pair's_order": {"agree": 1, "disagree": 0}, "mean_difference": -3.4, "mean_absolute_difference_as_percent_of_the_mean_size": 8.8, "mean_absolute_difference_in_changes_between_members_as_percent_of_their_mean_size": 25.6}}}, {"quantity": "the monoclinic phase's static permittivity normal to the film, with its long axis (when stress-free) along the film's normal and its twofold axis in the film's plane", "methods_and_checks": ["DFT, for one domain at 0 K, from structures that the learned potential PET-MAD proposed. Each functional has its own relaxations. Against measurements, the static permittivity of stress-free cells in r²SCAN+rVV10 had errors of −31 to +145% (8 values) in HfO2 and its alloys and −11 to +27% (6 values) in ZrO2 and its alloys."], "members": [{"member": "-2%", "r²SCAN+rVV10": 14.3, "r²SCAN": 14.6, "PBEsol": 14.9, "LDA": 14.2}, {"member": "0%", "r²SCAN+rVV10": 14.5, "r²SCAN": 14.9, "PBEsol": 15.2, "LDA": 14.5}], "agreement": {"margin": 0.2, "all methods": {"on_each_member's_sign": {"agree": 2, "disagree": 0}, "on_each_pair's_order": {"agree": 0, "disagree": 0, "too_close_to_tell": 1}}, "r²SCAN against r²SCAN+rVV10": {"on_each_member's_sign": {"agree": 2, "disagree": 0}, "on_each_pair's_order": {"agree": 0, "disagree": 0, "too_close_to_tell": 1}, "mean_difference": 0.35, "mean_absolute_difference_as_percent_of_the_mean_size": 2.4, "mean_absolute_difference_in_changes_between_members_as_percent_of_their_mean_size": null}, "PBEsol against r²SCAN+rVV10": {"on_each_member's_sign": {"agree": 2, "disagree": 0}, "on_each_pair's_order": {"agree": 0, "disagree": 0, "too_close_to_tell": 1}, "mean_difference": 0.65, "mean_absolute_difference_as_percent_of_the_mean_size": 4.5, "mean_absolute_difference_in_changes_between_members_as_percent_of_their_mean_size": null}, "LDA against r²SCAN+rVV10": {"on_each_member's_sign": {"agree": 2, "disagree": 0}, "on_each_pair's_order": {"agree": 0, "disagree": 0, "too_close_to_tell": 1}, "mean_difference": -0.05, "mean_absolute_difference_as_percent_of_the_mean_size": 0.3, "mean_absolute_difference_in_changes_between_members_as_percent_of_their_mean_size": null}}}]}